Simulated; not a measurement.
{"material": "Nb₅Te₄ on β-Ga₂O₃(001)", "family": "contacts to zinc oxide and gallium oxide", "design": {"semiconductor": "beta-Ga2O3", "face": "(001)", "contact": "Nb5Te4"}, "name": "Nb₅Te₄ on β-Ga₂O₃(001)", "semiconductor": "beta-Ga2O3", "semiconductor_face": "(001)", "contact": "Nb5Te4", "contact_structure": "relaxed from COD 1522884", "contact_space_group": "I4/m", "spin": "none, so any magnetic order is left out", "terminating_element": null, "segregated_element": null, "method": "Periodic cells of alternating semiconductor and contact, each with two interfaces and its own orientation of the contact, which takes the strain. The learned potential PET-MAD chose each cell's endings and arrangement. The DFT code then relaxed all but the semiconductor's middle in r²SCAN (PAW, 480 eV). A barrier joins r²SCAN's Fermi level to the bulk's HSE06 band edges through the electrostatic potential in that middle. It and the interface energy are means of the cell's two interfaces. The interface energy is against the bulk semiconductor and the strained contact, whose strain energy is the learned potential's, at the chemical potentials given, which are in the middle of any range that is left free, and against the pure element for any added atoms. That with no reservoir has each cell at the potentials that favour it least, of those that the two crystals allow. A relaxation has settled once its forces are under 0.12 eV/Å and the next step promises under 0.03 eV, or once they are under 0.35 eV/Å and two steps have gained under 0.03 eV.", "check_against_measurements": {"summary": "This method failed its comparison with measurements on such contacts. Against published electron barriers of 28 contacts on ZnO and β-Ga₂O₃, it was 0.57 eV off (root mean square), and 0.28 eV too low on average. The difference between two contacts was 0.75 eV off, which is worse than the 0.25 eV of predicting none, as it makes barriers vary with the metal far more than measured ones do. Compounds and interface energies are unchecked. That comparison came before the search was made to favour stoichiometric faces, and a rerun of most of its cases was still worse than predicting none. The calculated gaps of ZnO and β-Ga₂O₃ are only 2.50 and 4.19 eV, against a measured 3.35 (as quoted in Allen's thesis, University of Canterbury, 2008) and 4.88 (as quoted by Mock et al., Physical Review B 96, 245205, 2017), so hole barriers are probably too low. So these values are this method's, and aren't known to be a real contact's.", "properties": {}}, "notes": ["every interface is clean and at 0 K; the search lets the outer 3 to 4 Å of each crystal mix, which for a reactive metal can take up most or all of the contact, as that may be only 11 Å thick", "the search is short and can miss the lowest arrangement, and the barriers have no image lowering or band bending", "the k-mesh is shifted to leave out the zone's centre, so states at a band's very edge aren't sampled; a negative barrier means that the Fermi level lies in the band, and its size is rough", "in choosing the cells, any more or less O than a stoichiometric face has was priced at whichever end of the semiconductor's range of chemical potentials favours it least"], "caution": "Some of these results are doubtful; see the notes after them.", "electron_barrier_eV": 0.22, "hole_barrier_eV": 3.97, "hse06_band_gap_eV": 4.19, "interface_energy_J_per_m2": -0.02, "interface_energy_with_no_reservoir_J_per_m2": 0.82, "values_are": "means over the cells", "cells_without_a_result": 0, "barrier_standard_error_eV": 0.19, "barrier_standard_error_is": "from the 0.27 eV by which such a contact's cells usually scatter", "chemical_potentials_against_the_elements_eV": {"Ga": -2.61, "O": -1.74, "Nb": -0.4, "Te": -0.5}, "cells": [{"contact_face": "(110)", "contact_strains_percent": [3.7, -1.2], "area_angstrom2": 55.9, "formula": "Ga48Nb18O75Te16", "electron_barrier_eV": 0.11, "hole_barrier_eV": 4.08, "interface_energy_J_per_m2": -0.04, "rough_electron_barriers_at_the_semiconductors_upper_and_lower_faces_from_the_field_in_its_middle_eV": [-0.16, 0.38], "k_mesh": [4, 4, 1], "largest_force_eV_per_angstrom": 0.08, "relaxation_settled": true, "thickest_mixed_layer_angstrom": 0.7, "contact_atoms": 34, "contact_atoms_over_3.6_angstrom_from_the_semiconductors": 18, "structure_from_the_learned_potential": {"lattice_angstrom": [[4.557, 6.128, 0.0], [-4.557, 6.128, 0.0], [0.421, 4.319, 38.595]], "species": ["Te", "Te", "Nb", "Nb", "Te", "Te", "Nb", "O", "O", "Nb", "Nb", "O", "O", "O", "O", "Ga", "Ga", "Ga", "O", "O", "O", "Ga", "Ga", "Ga", "O", "O", "O", "O", "O", "O", "Ga", "Ga", "Ga", "O", "O", "O", "Ga", "Ga", "Ga", "O", "O", "O", "O", "O", "O", "Ga", "Ga", "Ga", "O", "O", "O", "Ga", "Ga", "Ga", "O", "O", "O", "O", "O", "O", "Ga", "Ga", "Ga", "O", "O", "O", "Ga", "Ga", "Ga", "O", "O", "O", "O", "O", "O", "Ga", "Ga", "Ga", "O", "O", "O", "Ga", "Ga", "Ga", "O", "O", "O", "O", "O", "O", "Ga", "Ga", "Ga", "O", "O", "O", "Ga", "Ga", "Ga", "O", "O", "O", "O", "O", "O", "Ga", "Ga", "Ga", "O", "O", "O", "Ga", "Ga", "Ga", "O", "O", "O", "O", "O", "O", "Ga", "Ga", "Ga", "O", "O", "O", "Ga", "Ga", "Ga", "O", "O", "O", "Nb", "Te", "Te", "Nb", "Nb", "Te", "Te", "Te", "Te", "Nb", "Nb", "Te", "Te", "Nb", "Nb", "Nb", "Nb", "Nb", "Nb", "Te", "Te", "Nb", "Nb", "Te", "Te"], "cartesian_positions_angstrom": [[-2.152, 4.821, -15.124], [-0.475, 8.255, -15.266], [-3.176, 7.383, -14.635], [-0.383, 11.071, -14.615], [3.332, 7.474, -13.811], [1.519, 4.115, -13.049], [1.153, 9.449, -12.916], [-2.494, 6.806, -12.766], [0.203, 7.7, -12.582], [-0.714, 6.098, -12.439], [-4.315, 5.93, -12.016], [-1.771, 4.187, -11.934], [3.284, 6.174, -10.724], [-0.121, 6.004, -10.655], [-3.104, 6.203, -10.478], [1.575, 3.4, -10.395], [0.024, 9.625, -10.331], [-1.519, 3.432, -10.215], [1.544, 8.435, -10.075], [0.022, 2.425, -10.077], [-1.472, 8.496, -10.059], [1.589, 6.57, -9.584], [-1.554, 6.649, -9.384], [0.011, 0.548, -9.288], [1.575, 4.701, -8.993], [-1.545, 4.674, -8.815], [0.009, 10.769, -8.774], [0.017, 6.744, -8.171], [3.024, 6.777, -8.133], [-3.028, 6.788, -8.036], [3.058, 4.795, -7.458], [-0.011, 4.834, -7.455], [-3.052, 4.806, -7.403], [-0.005, 2.918, -7.202], [-1.51, 9.028, -7.169], [1.517, 9.029, -7.153], [0.006, 8.052, -6.807], [3.036, 8.09, -6.777], [1.518, 2.002, -6.741], [-1.515, 5.187, -6.28], [-0.012, 11.335, -6.269], [1.523, 5.146, -6.323], [3.041, 7.599, -5.037], [0.001, 7.593, -5.047], [-3.042, 7.609, -5.019], [-1.519, 4.751, -4.484], [0.0, 10.878, -4.484], [1.519, 4.751, -4.484], [-1.519, 9.885, -4.196], [0.0, 3.757, -4.196], [1.519, 9.885, -4.196], [-1.519, 7.976, -3.866], [0.0, 1.848, -3.866], [1.519, 7.976, -3.866], [-1.519, 6.085, -3.178], [0.0, 12.213, -3.178], [1.519, 6.085, -3.178], [3.038, 8.141, -2.462], [0.0, 8.141, -2.462], [-3.038, 8.141, -2.462], [3.038, 6.251, -1.775], [0.0, 6.251, -1.775], [-3.038, 6.251, -1.775], [3.038, 4.341, -1.445], [0.0, 4.341, -1.445], [-3.038, 4.341, -1.445], [-1.519, 3.348, -1.156], [0.0, 9.476, -1.156], [1.519, 3.348, -1.156], [-1.519, 6.604, -0.616], [0.0, 0.476, -0.616], [1.519, 6.604, -0.616], [-1.519, 2.88, 0.616], [0.0, 9.008, 0.616], [1.519, 2.88, 0.616], [-1.519, 6.136, 1.156], [0.0, 0.008, 1.156], [1.519, 6.136, 1.156], [3.038, 5.143, 1.445], [0.0, 5.143, 1.445], [-3.038, 5.143, 1.445], [-1.519, 9.361, 1.775], [0.0, 3.233, 1.775], [1.519, 9.361, 1.775], [-1.519, 7.471, 2.462], [0.0, 1.343, 2.462], [1.519, 7.471, 2.462], [-1.519, 3.399, 3.178], [0.0, 9.527, 3.178], [1.519, 3.399, 3.178], [3.038, 7.636, 3.866], [0.0, 7.636, 3.866], [-3.038, 7.636, 3.866], [3.038, 5.727, 4.196], [0.0, 5.727, 4.196], [-3.038, 5.727, 4.196], [-1.519, 4.734, 4.484], [0.0, 10.861, 4.484], [1.519, 4.734, 4.484], [-1.515, 8.014, 5.058], [-0.003, 1.883, 5.058], [1.517, 8.025, 5.024], [-1.509, 4.248, 6.264], [0.001, 10.426, 6.301], [1.506, 4.288, 6.295], [1.515, 7.521, 6.746], [-1.52, 7.516, 6.804], [-0.0, 1.408, 6.811], [-3.044, 6.542, 7.105], [3.029, 6.56, 7.149], [0.008, 6.554, 7.156], [3.028, 4.654, 7.412], [-3.009, 4.653, 7.404], [-0.027, 4.64, 7.435], [1.484, 8.852, 8.079], [-1.545, 8.878, 8.15], [0.008, 2.725, 8.205], [-1.54, 4.764, 8.811], [1.462, 4.76, 8.887], [-0.123, 10.89, 8.938], [0.018, 8.996, 9.381], [-1.557, 2.908, 9.436], [1.551, 2.84, 9.494], [-3.116, 7.091, 9.754], [2.972, 7.17, 9.819], [-0.193, 7.175, 9.851], [1.383, 6.268, 9.95], [4.476, 6.155, 10.209], [-1.643, 6.04, 10.41], [1.411, 9.315, 10.668], [-0.551, 3.268, 11.21], [1.381, 5.798, 11.703], [-2.178, 4.015, 12.146], [-1.925, 8.96, 12.053], [0.13, 12.03, 12.742], [0.026, 2.818, 13.211], [1.872, 5.187, 13.305], [1.931, 8.153, 14.092], [-0.747, 5.375, 14.153], [1.093, 1.745, 15.794], [3.212, 4.848, 16.127], [0.368, 4.37, 16.604], [2.944, 7.816, 16.781], [0.103, 7.237, 17.152], [-2.303, 4.353, 17.448], [-2.09, 8.895, 18.075], [0.252, 12.489, 18.145], [1.935, 5.57, 18.704], [-0.147, 2.957, 18.916], [-0.698, 5.711, 19.45], [1.592, 8.357, 19.346], [-2.813, 7.408, 20.385], [-0.462, 10.295, 20.062], [1.469, 4.086, 21.143], [3.494, 6.868, 20.744], [0.777, 6.802, 21.606], [-1.418, 3.681, 21.459]]}, "structure_relaxed_in_r2scan": {"lattice_angstrom": [[4.557, 6.128, 0.0], [-4.557, 6.128, 0.0], [0.347, 4.397, 38.544]], "species": ["Te", "Te", "Nb", "Nb", "Te", "Te", "Nb", "O", "O", "Nb", "Nb", "O", "O", "O", "O", "Ga", "Ga", "Ga", "O", "O", "O", "Ga", "Ga", "Ga", "O", "O", "O", "O", "O", "O", "Ga", "Ga", "Ga", "O", "O", "O", "Ga", "Ga", "Ga", "O", "O", "O", "O", "O", "O", "Ga", "Ga", "Ga", "O", "O", "O", "Ga", "Ga", "Ga", "O", "O", "O", "O", "O", "O", "Ga", "Ga", "Ga", "O", "O", "O", "Ga", "Ga", "Ga", "O", "O", "O", "O", "O", "O", "Ga", "Ga", "Ga", "O", "O", "O", "Ga", "Ga", "Ga", "O", "O", "O", "O", "O", "O", "Ga", "Ga", "Ga", "O", "O", "O", "Ga", "Ga", "Ga", "O", "O", "O", "O", "O", "O", "Ga", "Ga", "Ga", "O", "O", "O", "Ga", "Ga", "Ga", "O", "O", "O", "O", "O", "O", "Ga", "Ga", "Ga", "O", "O", "O", "Ga", "Ga", "Ga", "O", "O", "O", "Nb", "Te", "Te", "Nb", "Nb", "Te", "Te", "Te", "Te", "Nb", "Nb", "Te", "Te", "Nb", "Nb", "Nb", "Nb", "Nb", "Nb", "Te", "Te", "Nb", "Nb", "Te", "Te"], "cartesian_positions_angstrom": [[-2.162, 4.832, -15.108], [-0.459, 8.238, -15.24], [-3.18, 7.394, -14.661], [-0.397, 11.094, -14.556], [3.302, 7.542, -13.812], [1.504, 4.149, -13.059], [1.154, 9.485, -12.856], [-2.532, 6.914, -12.74], [0.194, 7.781, -12.501], [-0.757, 6.17, -12.411], [-4.317, 6.022, -12.07], [-1.744, 4.196, -11.879], [3.286, 6.191, -10.696], [-0.098, 6.046, -10.636], [-3.098, 6.203, -10.449], [1.578, 3.406, -10.414], [0.022, 9.613, -10.323], [-1.511, 3.424, -10.196], [1.557, 8.438, -9.994], [0.036, 2.437, -10.016], [-1.488, 8.507, -9.985], [1.617, 6.556, -9.652], [-1.558, 6.645, -9.386], [0.02, 0.546, -9.3], [1.57, 4.708, -8.96], [-1.536, 4.669, -8.782], [0.013, 10.765, -8.744], [-0.004, 6.745, -8.137], [3.041, 6.77, -8.105], [-3.031, 6.781, -8.002], [3.056, 4.815, -7.468], [-0.003, 4.852, -7.47], [-3.051, 4.816, -7.405], [-0.004, 2.941, -7.132], [-1.51, 9.055, -7.096], [1.516, 9.044, -7.082], [0.002, 8.056, -6.813], [3.038, 8.089, -6.784], [1.519, 2.005, -6.744], [-1.513, 5.193, -6.257], [-0.01, 11.345, -6.244], [1.523, 5.162, -6.298], [3.042, 7.617, -5.017], [0.0, 7.612, -5.025], [-3.041, 7.625, -4.998], [-1.519, 4.751, -4.484], [0.0, 10.878, -4.484], [1.519, 4.751, -4.484], [-1.519, 9.885, -4.196], [0.0, 3.757, -4.196], [1.519, 9.885, -4.196], [-1.519, 7.976, -3.866], [0.0, 1.848, -3.866], [1.519, 7.976, -3.866], [-1.519, 6.085, -3.178], [0.0, 12.213, -3.178], [1.519, 6.085, -3.178], [3.038, 8.141, -2.462], [0.0, 8.141, -2.462], [-3.038, 8.141, -2.462], [3.038, 6.251, -1.775], [0.0, 6.251, -1.775], [-3.038, 6.251, -1.775], [3.038, 4.341, -1.445], [0.0, 4.341, -1.445], [-3.038, 4.341, -1.445], [-1.519, 3.348, -1.156], [0.0, 9.476, -1.156], [1.519, 3.348, -1.156], [-1.519, 6.604, -0.616], [0.0, 0.476, -0.616], [1.519, 6.604, -0.616], [-1.519, 2.88, 0.616], [0.0, 9.008, 0.616], [1.519, 2.88, 0.616], [-1.519, 6.136, 1.156], [0.0, 0.008, 1.156], [1.519, 6.136, 1.156], [3.038, 5.143, 1.445], [0.0, 5.143, 1.445], [-3.038, 5.143, 1.445], [-1.519, 9.361, 1.775], [0.0, 3.233, 1.775], [1.519, 9.361, 1.775], [-1.519, 7.471, 2.462], [0.0, 1.343, 2.462], [1.519, 7.471, 2.462], [-1.519, 3.399, 3.178], [0.0, 9.527, 3.178], [1.519, 3.399, 3.178], [3.038, 7.636, 3.866], [0.0, 7.636, 3.866], [-3.038, 7.636, 3.866], [3.038, 5.727, 4.196], [0.0, 5.727, 4.196], [-3.038, 5.727, 4.196], [-1.519, 4.734, 4.484], [0.0, 10.861, 4.484], [1.519, 4.734, 4.484], [-1.516, 7.993, 5.04], [-0.002, 1.865, 5.036], [1.517, 8.003, 5.002], [-1.513, 4.234, 6.24], [-0.003, 10.409, 6.272], [1.507, 4.272, 6.272], [1.513, 7.505, 6.746], [-1.524, 7.514, 6.818], [-0.0, 1.399, 6.813], [-3.045, 6.523, 7.047], [3.032, 6.532, 7.066], [0.0, 6.528, 7.081], [3.028, 4.632, 7.422], [-3.015, 4.635, 7.41], [-0.029, 4.622, 7.441], [1.486, 8.841, 8.041], [-1.537, 8.868, 8.14], [0.015, 2.717, 8.172], [-1.537, 4.751, 8.774], [1.474, 4.763, 8.851], [-0.083, 10.881, 8.873], [0.046, 8.986, 9.393], [-1.544, 2.881, 9.441], [1.544, 2.844, 9.528], [-3.092, 7.085, 9.711], [2.997, 7.127, 9.73], [-0.156, 7.152, 9.796], [1.416, 6.245, 9.984], [4.504, 6.14, 10.184], [-1.616, 6.048, 10.406], [1.457, 9.287, 10.622], [-0.51, 3.197, 11.131], [1.438, 5.74, 11.704], [-2.091, 3.974, 12.132], [-1.885, 8.926, 12.05], [0.168, 12.0, 12.702], [0.084, 2.802, 13.18], [1.903, 5.175, 13.354], [1.97, 8.117, 14.076], [-0.754, 5.342, 14.153], [1.081, 1.72, 15.754], [3.22, 4.868, 16.105], [0.411, 4.337, 16.592], [2.946, 7.826, 16.824], [0.074, 7.275, 17.083], [-2.292, 4.377, 17.425], [-2.145, 8.87, 18.078], [0.296, 12.528, 18.172], [1.936, 5.646, 18.674], [-0.183, 2.973, 18.922], [-0.745, 5.861, 19.385], [1.519, 8.392, 19.298], [-2.845, 7.461, 20.424], [-0.51, 10.324, 20.036], [1.444, 4.165, 21.142], [3.451, 6.904, 20.678], [0.73, 6.884, 21.56], [-1.448, 3.772, 21.417]]}}, {"contact_face": "(110)", "contact_strains_percent": [3.7, -1.2], "area_angstrom2": 55.9, "formula": "Ga48Nb19O75Te16", "electron_barrier_eV": 0.33, "hole_barrier_eV": 3.85, "interface_energy_J_per_m2": 0.01, "rough_electron_barriers_at_the_semiconductors_upper_and_lower_faces_from_the_field_in_its_middle_eV": [0.47, 0.19], "k_mesh": [4, 4, 1], "largest_force_eV_per_angstrom": 0.051, "relaxation_settled": true, "thickest_mixed_layer_angstrom": 0.6, "contact_atoms": 35, "contact_atoms_over_3.6_angstrom_from_the_semiconductors": 18, "structure_from_the_learned_potential": {"lattice_angstrom": [[4.557, 6.128, 0.0], [-4.557, 6.128, 0.0], [0.563, 2.174, 38.249]], "species": ["Te", "Te", "Nb", "Nb", "Te", "Te", "Nb", "Nb", "O", "Nb", "O", "Nb", "O", "O", "O", "O", "Ga", "O", "Ga", "Ga", "O", "O", "Ga", "Ga", "Ga", "O", "O", "O", "O", "O", "O", "Ga", "Ga", "Ga", "O", "O", "O", "Ga", "Ga", "Ga", "O", "O", "O", "O", "O", "O", "Ga", "Ga", "Ga", "O", "O", "O", "Ga", "Ga", "Ga", "O", "O", "O", "O", "O", "O", "Ga", "Ga", "Ga", "O", "O", "O", "Ga", "Ga", "Ga", "O", "O", "O", "O", "O", "O", "Ga", "Ga", "Ga", "O", "O", "O", "Ga", "Ga", "Ga", "O", "O", "O", "O", "O", "O", "Ga", "Ga", "Ga", "O", "O", "O", "Ga", "Ga", "Ga", "O", "O", "O", "O", "O", "O", "Ga", "Ga", "Ga", "O", "O", "O", "Ga", "Ga", "Ga", "O", "O", "O", "O", "O", "O", "Ga", "Ga", "Ga", "O", "O", "O", "Ga", "Ga", "Ga", "O", "O", "O", "Nb", "Nb", "Te", "Te", "Nb", "Te", "Te", "Te", "Te", "Nb", "Nb", "Te", "Te", "Nb", "Nb", "Nb", "Nb", "Nb", "Nb", "Te", "Te", "Nb", "Nb", "Te", "Te"], "cartesian_positions_angstrom": [[-0.849, 2.871, -15.027], [1.708, 5.674, -14.902], [1.962, 2.675, -14.72], [4.53, 6.296, -14.502], [-1.922, 6.3, -13.794], [0.137, 9.502, -13.836], [2.447, 7.5, -12.708], [0.222, 4.638, -12.547], [1.613, 3.055, -12.665], [2.87, 4.835, -12.229], [-0.855, 2.85, -12.104], [0.647, 1.284, -12.09], [1.221, 6.242, -11.639], [3.524, 6.575, -11.085], [-0.768, 5.057, -10.903], [-3.133, 6.225, -10.682], [-0.057, 9.627, -10.447], [1.598, 8.561, -10.28], [-1.328, 3.405, -10.131], [1.854, 3.446, -10.092], [-1.346, 8.225, -10.038], [0.27, 2.416, -9.852], [-1.56, 6.397, -9.582], [1.546, 6.696, -9.551], [0.092, 0.461, -9.334], [-0.017, 10.805, -8.822], [1.578, 4.792, -8.815], [-1.568, 4.596, -8.676], [0.032, 6.725, -8.287], [3.045, 6.869, -8.264], [-3.001, 6.712, -8.069], [0.008, 4.841, -7.4], [3.052, 4.819, -7.429], [-3.049, 4.799, -7.387], [-1.535, 9.031, -7.206], [1.49, 9.004, -7.191], [0.017, 2.929, -7.125], [-0.028, 8.032, -6.858], [-3.034, 8.061, -6.775], [3.036, 8.106, -6.796], [-1.507, 5.227, -6.25], [-0.018, 11.343, -6.274], [1.538, 5.231, -6.281], [3.038, 7.609, -5.053], [-0.008, 7.615, -5.077], [-3.038, 7.6, -5.027], [-1.519, 4.751, -4.484], [0.0, 10.878, -4.484], [1.519, 4.751, -4.484], [-1.519, 9.885, -4.196], [0.0, 3.757, -4.196], [1.519, 9.885, -4.196], [-1.519, 7.976, -3.866], [0.0, 1.848, -3.866], [1.519, 7.976, -3.866], [-1.519, 6.085, -3.178], [0.0, 12.213, -3.178], [1.519, 6.085, -3.178], [3.038, 8.141, -2.462], [0.0, 8.141, -2.462], [-3.038, 8.141, -2.462], [3.038, 6.251, -1.775], [0.0, 6.251, -1.775], [-3.038, 6.251, -1.775], [3.038, 4.341, -1.445], [0.0, 4.341, -1.445], [-3.038, 4.341, -1.445], [-1.519, 3.348, -1.156], [0.0, 9.476, -1.156], [1.519, 3.348, -1.156], [-1.519, 6.604, -0.616], [0.0, 0.476, -0.616], [1.519, 6.604, -0.616], [-1.519, 2.88, 0.616], [0.0, 9.008, 0.616], [1.519, 2.88, 0.616], [-1.519, 6.136, 1.156], [0.0, 0.008, 1.156], [1.519, 6.136, 1.156], [3.038, 5.143, 1.445], [0.0, 5.143, 1.445], [-3.038, 5.143, 1.445], [-1.519, 9.361, 1.775], [0.0, 3.233, 1.775], [1.519, 9.361, 1.775], [-1.519, 7.471, 2.462], [0.0, 1.343, 2.462], [1.519, 7.471, 2.462], [-1.519, 3.399, 3.178], [0.0, 9.527, 3.178], [1.519, 3.399, 3.178], [3.038, 7.636, 3.866], [0.0, 7.636, 3.866], [-3.038, 7.636, 3.866], [3.038, 5.727, 4.196], [0.0, 5.727, 4.196], [-3.038, 5.727, 4.196], [-1.519, 4.734, 4.484], [0.0, 10.861, 4.484], [1.519, 4.734, 4.484], [-1.52, 8.007, 5.024], [0.002, 1.897, 5.046], [1.52, 8.009, 5.028], [-1.5, 4.338, 6.314], [-0.017, 10.356, 6.236], [1.511, 4.32, 6.314], [-1.52, 7.496, 6.753], [1.535, 7.494, 6.762], [0.004, 1.437, 6.806], [3.056, 6.567, 7.126], [-3.044, 6.567, 7.141], [0.006, 6.571, 7.174], [-3.073, 4.662, 7.366], [3.039, 4.672, 7.434], [0.023, 4.67, 7.52], [1.574, 8.864, 8.058], [-1.534, 8.818, 8.093], [0.003, 2.73, 8.184], [-0.009, 10.93, 8.69], [-1.465, 4.766, 8.968], [1.536, 4.754, 8.986], [0.036, 8.9, 9.226], [1.546, 2.873, 9.462], [-1.573, 2.874, 9.48], [0.109, 7.12, 9.912], [3.035, 7.182, 9.947], [-3.004, 7.138, 9.962], [-0.004, 12.208, 10.183], [-1.434, 6.165, 10.236], [1.606, 6.061, 10.601], [1.303, 9.606, 10.601], [-1.41, 9.327, 10.674], [0.009, 3.069, 10.886], [-0.157, 10.116, 11.8], [-0.17, 3.079, 12.702], [-1.158, 5.647, 12.819], [1.647, 8.463, 13.302], [1.58, 5.581, 13.394], [4.356, 6.286, 13.591], [-2.134, 9.085, 13.704], [0.992, 6.276, 16.02], [-1.02, 3.124, 15.985], [1.776, 3.572, 16.392], [3.781, 6.36, 16.544], [-2.521, 6.827, 16.802], [-0.065, 9.79, 17.059], [-0.555, 5.078, 18.031], [1.986, 7.998, 18.056], [0.219, 2.353, 18.57], [2.3, 5.092, 18.606], [-1.665, 8.405, 19.06], [-3.879, 5.682, 19.061], [0.357, 6.794, 20.105], [-1.863, 3.735, 20.162], [0.925, 4.145, 20.877], [3.093, 6.956, 20.62], [-3.236, 7.438, 21.19], [-0.802, 10.306, 21.068]]}, "structure_relaxed_in_r2scan": {"lattice_angstrom": [[4.557, 6.128, 0.0], [-4.557, 6.128, 0.0], [0.387, 2.125, 38.306]], "species": ["Te", "Te", "Nb", "Nb", "Te", "Te", "Nb", "Nb", "O", "Nb", "O", "Nb", "O", "O", "O", "O", "Ga", "O", "Ga", "Ga", "O", "O", "Ga", "Ga", "Ga", "O", "O", "O", "O", "O", "O", "Ga", "Ga", "Ga", "O", "O", "O", "Ga", "Ga", "Ga", "O", "O", "O", "O", "O", "O", "Ga", "Ga", "Ga", "O", "O", "O", "Ga", "Ga", "Ga", "O", "O", "O", "O", "O", "O", "Ga", "Ga", "Ga", "O", "O", "O", "Ga", "Ga", "Ga", "O", "O", "O", "O", "O", "O", "Ga", "Ga", "Ga", "O", "O", "O", "Ga", "Ga", "Ga", "O", "O", "O", "O", "O", "O", "Ga", "Ga", "Ga", "O", "O", "O", "Ga", "Ga", "Ga", "O", "O", "O", "O", "O", "O", "Ga", "Ga", "Ga", "O", "O", "O", "Ga", "Ga", "Ga", "O", "O", "O", "O", "O", "O", "Ga", "Ga", "Ga", "O", "O", "O", "Ga", "Ga", "Ga", "O", "O", "O", "Nb", "Nb", "Te", "Te", "Nb", "Te", "Te", "Te", "Te", "Nb", "Nb", "Te", "Te", "Nb", "Nb", "Nb", "Nb", "Nb", "Nb", "Te", "Te", "Nb", "Nb", "Te", "Te"], "cartesian_positions_angstrom": [[-0.845, 2.829, -14.997], [1.796, 5.662, -14.863], [1.972, 2.645, -14.728], [4.637, 6.32, -14.444], [-1.778, 6.308, -13.83], [0.214, 9.514, -13.715], [2.45, 7.519, -12.639], [0.265, 4.624, -12.484], [1.653, 3.032, -12.735], [2.854, 4.83, -12.182], [-0.803, 2.839, -12.032], [0.694, 1.276, -12.167], [1.224, 6.289, -11.52], [3.565, 6.548, -11.091], [-0.777, 5.058, -10.874], [-3.127, 6.232, -10.679], [-0.077, 9.598, -10.402], [1.613, 8.562, -10.238], [-1.32, 3.408, -10.11], [1.796, 3.427, -10.104], [-1.362, 8.228, -9.956], [0.229, 2.424, -9.704], [-1.567, 6.391, -9.612], [1.534, 6.689, -9.537], [0.094, 0.481, -9.362], [-0.009, 10.817, -8.782], [1.57, 4.792, -8.787], [-1.564, 4.611, -8.645], [0.042, 6.737, -8.248], [3.04, 6.851, -8.232], [-3.016, 6.717, -8.043], [0.011, 4.861, -7.403], [3.051, 4.842, -7.437], [-3.05, 4.828, -7.383], [-1.534, 9.054, -7.137], [1.492, 9.028, -7.132], [0.01, 2.959, -7.028], [-0.029, 8.043, -6.856], [-3.04, 8.071, -6.78], [3.036, 8.107, -6.8], [-1.504, 5.252, -6.227], [-0.021, 11.356, -6.249], [1.54, 5.245, -6.258], [3.036, 7.621, -5.034], [-0.006, 7.631, -5.055], [-3.038, 7.617, -5.01], [-1.519, 4.751, -4.484], [0.0, 10.878, -4.484], [1.519, 4.751, -4.484], [-1.519, 9.885, -4.196], [0.0, 3.757, -4.196], [1.519, 9.885, -4.196], [-1.519, 7.976, -3.866], [0.0, 1.848, -3.866], [1.519, 7.976, -3.866], [-1.519, 6.085, -3.178], [0.0, 12.213, -3.178], [1.519, 6.085, -3.178], [3.038, 8.141, -2.462], [0.0, 8.141, -2.462], [-3.038, 8.141, -2.462], [3.038, 6.251, -1.775], [0.0, 6.251, -1.775], [-3.038, 6.251, -1.775], [3.038, 4.341, -1.445], [0.0, 4.341, -1.445], [-3.038, 4.341, -1.445], [-1.519, 3.348, -1.156], [0.0, 9.476, -1.156], [1.519, 3.348, -1.156], [-1.519, 6.604, -0.616], [0.0, 0.476, -0.616], [1.519, 6.604, -0.616], [-1.519, 2.88, 0.616], [0.0, 9.008, 0.616], [1.519, 2.88, 0.616], [-1.519, 6.136, 1.156], [0.0, 0.008, 1.156], [1.519, 6.136, 1.156], [3.038, 5.143, 1.445], [0.0, 5.143, 1.445], [-3.038, 5.143, 1.445], [-1.519, 9.361, 1.775], [0.0, 3.233, 1.775], [1.519, 9.361, 1.775], [-1.519, 7.471, 2.462], [0.0, 1.343, 2.462], [1.519, 7.471, 2.462], [-1.519, 3.399, 3.178], [0.0, 9.527, 3.178], [1.519, 3.399, 3.178], [3.038, 7.636, 3.866], [0.0, 7.636, 3.866], [-3.038, 7.636, 3.866], [3.038, 5.727, 4.196], [0.0, 5.727, 4.196], [-3.038, 5.727, 4.196], [-1.519, 4.734, 4.484], [0.0, 10.861, 4.484], [1.519, 4.734, 4.484], [-1.518, 7.992, 5.007], [0.003, 1.876, 5.031], [1.521, 7.992, 5.008], [-1.493, 4.318, 6.287], [-0.006, 10.354, 6.221], [1.524, 4.301, 6.286], [-1.51, 7.496, 6.757], [1.539, 7.482, 6.759], [0.011, 1.427, 6.816], [3.062, 6.548, 7.074], [-3.033, 6.552, 7.087], [0.011, 6.54, 7.108], [-3.055, 4.645, 7.376], [3.048, 4.66, 7.445], [0.038, 4.647, 7.519], [1.571, 8.846, 8.027], [-1.506, 8.819, 8.073], [0.011, 2.724, 8.168], [0.018, 10.95, 8.673], [-1.465, 4.765, 8.909], [1.558, 4.746, 8.93], [0.05, 8.876, 9.242], [1.577, 2.897, 9.5], [-1.567, 2.868, 9.49], [0.115, 7.076, 9.859], [3.059, 7.162, 9.928], [-2.977, 7.158, 9.924], [0.033, 12.207, 10.187], [-1.438, 6.146, 10.215], [1.613, 6.085, 10.62], [1.354, 9.528, 10.535], [-1.332, 9.36, 10.644], [0.03, 3.088, 10.856], [-0.043, 10.097, 11.822], [-0.136, 3.105, 12.69], [-1.194, 5.656, 12.791], [1.69, 8.531, 13.364], [1.546, 5.575, 13.429], [4.299, 6.265, 13.592], [-2.091, 9.12, 13.686], [0.835, 6.27, 15.95], [-1.143, 3.099, 16.136], [1.662, 3.621, 16.342], [3.623, 6.325, 16.535], [-2.646, 6.856, 16.81], [-0.208, 9.767, 17.09], [-0.581, 5.236, 18.078], [1.743, 7.84, 18.13], [0.073, 2.316, 18.616], [2.186, 5.078, 18.644], [-1.75, 8.296, 19.068], [-4.048, 5.735, 19.061], [0.21, 6.773, 20.278], [-2.003, 3.758, 20.078], [0.802, 4.13, 20.997], [2.983, 6.974, 20.578], [-3.354, 7.441, 21.226], [-0.931, 10.311, 21.113]]}}], "notes_on_the_results": {"notes": ["in cells 1 and 2 one or more of the contact's atoms have at least four O neighbours, as in their oxide, which the mixed layer's thickness can miss; the barrier is that of this reacted interface", "at electron barriers under 0.31 eV the Fermi level is inside r²SCAN's own conduction band, whose electrons may hold the barrier up", "a negative interface energy may mean that the two crystals gain by reacting, or may come from where a free chemical potential was put in its range. The barrier is that of the arrangements found, and another search could give a different one", "the search could add or remove atoms at the chemical potentials given, as if from a reservoir, and the interface energy includes what that gained; had the two crystals been their only source, with pure elements left over, the same cells would give 0.82 J/m², or less if those elements reacted in turn", "the valence edge is the highest level on the k-mesh, without spin–orbit coupling, so the gap and the hole barrier may be a little over this method's converged values"]}, "run_times": ["structure search with the learned potential PET-MAD, 2 runs (157 to 158 atoms): 787 to 797 s each on 16 vCPUs (AMD EPYC).", "r²SCAN relaxation, 2 runs (157 to 158 atoms): 220 to 282 s each on 16 vCPUs (AMD EPYC).", "r²SCAN single point (157 atoms): 604 s on 16 vCPUs (AMD EPYC).", "r²SCAN single point (158 atoms): 178 s on 16 vCPUs (AMD EPYC)."]}